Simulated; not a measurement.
{"formula": "La6PtAs2S3", "space_group": "C2/m", "property": "relaxed structure and formation energy", "method": {"name": "r²SCAN+rVV10", "program": "dft", "known_error": "On compounds with a large volume per atom in our tests, it missed measured formation enthalpies by 0.06 eV per atom and volumes by 1.7% on average. Its competing phases and elements may have used any of our builds. Put on one zero, their energies agreed within 0.13 meV per atom in nine of ten, but about one magnetic run in fifty ended in another state."}, "notes": ["A learned potential took the relaxation's first steps, and DFT finished it. No distortion of lower symmetry was looked for, except any that an order of spins or orbitals brings, so the crystal may be unstable against one.", "The values with spin–orbit coupling rest on a further run, with no atom moved and the spins started along c. All the others leave it out.", "The hull is built from a list of measured and predicted phases of these elements, in the same method. Most of those were relaxed by a learned potential and then loosely by DFT, which in a few left the potential's cell as it was.", "In our tests the cohesive energies of 22 transition metals missed by 0.4 eV per atom on average, and a compound carries its elements' errors in proportion.", "The states at the Fermi level are averaged over about 0.1 eV.", "A label such as La1 counts that element's sites, in the structure's order.", "Our list of phases has no other structure of this formula, so none was compared."], "caution": "Some of these results are doubtful; see the notes after them.", "values": {"formation_energy_eV_per_atom": -2.019, "energy_above_hull_meV_per_atom": 50, "cohesive_energy_eV_per_atom": 5.92, "band_gap_eV": 0.0, "states_at_fermi_level_per_eV_per_atom": 0.58, "unenhanced_sommerfeld_coefficient_mJ_per_K2_per_mol_of_atoms": 1.37, "density_g_per_cm3": 6.5, "volume_Å3_per_atom": 27.12, "magnetic_order": "ferromagnetic", "kind_of_order_is_decided_in_this_method": false, "net_moment_μB_per_formula_unit": 0.44, "formation_energy_with_spin_orbit_eV_per_atom": -2.014, "band_gap_with_spin_orbit_eV": 0.0, "states_at_fermi_level_with_spin_orbit_per_eV_per_atom": 0.61, "dimensions_of_bonding": 3, "is_polar": false, "nearest_neighbours_Å": {"La–S": 2.97, "La–Pt": 2.99, "La–As": 3.01}, "neighbours": {"La1": "3 S (1 at 2.97 and 2 at 3.00 Å), 2 As at 3.01 Å and 1 Pt at 3.02 Å", "La2": "3 S (2 at 2.99 and 1 at 3.00 Å) and 3 As (2 at 3.01 and 1 at 3.02 Å) [LaS₃As₃ octahedron]", "La3": "2 Pt at 2.99 Å, 3 S (2 at 3.02 and 1 at 3.03 Å) and 1 As at 3.02 Å", "Pt": "6 La (4 at 2.99 and 2 at 3.02 Å) [octahedron]", "As": "6 La (4 at 3.01 and 2 at 3.02 Å)", "S1 and S2": "6 La at 2.97 to 3.03 Å"}, "lowest_mixture_of_other_formulas": [{"formula": "La3AsS2", "space_group": "Immm", "share_of_atoms": 0.667, "formation_energy_eV_per_atom": -2.275, "structure_is_from": "Alexandria"}, {"formula": "LaPt", "space_group": "Cmcm", "share_of_atoms": 0.167, "formation_energy_eV_per_atom": -1.237, "structure_is_from": "the Materials Project"}, {"formula": "La3As2S", "space_group": "Immm", "share_of_atoms": 0.167, "formation_energy_eV_per_atom": -2.078, "structure_is_from": "Alexandria"}], "energy_above_that_mixture_meV_per_atom": 50}, "structure": {"cell": {"a": 18.528, "b": 4.225, "c": 8.532, "beta": 102.96}, "sites": [["La", "4i", 0.1672, 0, 0.0831], ["La", "4i", 0.1663, 0, 0.5849], ["La", "4i", 0.4991, 0, 0.2469], ["Pt", "2a", 0, 0, 0], ["As", "4i", 0.3337, 0, 0.666], ["S", "2c", 0, 0, 0.5], ["S", "4i", 0.3316, 0, 0.1655]], "relaxed_in": "r²SCAN+rVV10", "before_relaxation": {"source": "a calculated one from the Alexandria database", "space_group": "C2/m", "cell": {"a": 18.551, "b": 4.249, "c": 8.555, "beta": 103.06}, "sites": [["La", "4i", 0.1674, 0, 0.0827], ["La", "4i", 0.1666, 0, 0.5858], ["La", "4i", 0.4986, 0, 0.25], ["Pt", "2a", 0, 0, 0], ["As", "4i", 0.3342, 0, 0.6661], ["S", "2c", 0, 0, 0.5], ["S", "4i", 0.3315, 0, 0.1652]]}}, "notes_on_the_results": {"notes": ["Through its 2 As and 3 S, La1 shares edges with 8 La, and corners with 9 La (La–S/As–La 90 to 180°). Through its 3 As and 3 S, La2 shares edges with 12 La, and corners with 6 La (La–S/As–La 179 to 180°). Through its 1 As and 3 S, La3 shares edges with 5 La, and corners with 10 La (La–S/As–La 89 to 180°). That count leaves out Pt.", "The formation energy is relative to double hcp La, fcc Pt, grey As and orthorhombic S₈.", "The magnetic order is undecided, since a rougher run with opposed spins, which are slight within the atomic spheres, ended near or below parallel spins and wasn't followed up. DFT often gives a metal weak moments that the real one lacks, so this one's may not be real."]}, "run_times": {"relaxation_and_ground_state": ["The learned potential PET-MAD, first guess at the structure, which DFT may not use (12 atoms): 10 s on 4 vCPUs (AMD EPYC).", "r²SCAN+rVV10 single point (12 atoms, 36 k-points, spin-polarised): 28 s on 4 vCPUs (AMD EPYC).", "r²SCAN+rVV10 single point, 10 runs: from 9 s (12 atoms, 108 k-points, light settings) to 99 s (24 atoms, 60 k-points, spin-polarised, light settings) on 16 vCPUs (AMD EPYC), summing to 5.3 min.", "r²SCAN+rVV10 relaxation (12 atoms, 135 k-points, spin-polarised, 5 steps): 41 s on 16 vCPUs (AMD EPYC).", "r²SCAN+rVV10 single point with band energies (12 atoms, 288 k-points, bands at 225 k-points, spin-polarised): 65 s on 16 vCPUs (AMD EPYC).", "r²SCAN+rVV10 single point with density of states (12 atoms, 80 k-points, 640-point k-mesh for the density of states, spin-polarised): 45 s on 16 vCPUs (AMD EPYC).", "r²SCAN+rVV10+SOC single point with density of states (12 atoms, 80 k-points, 640-point k-mesh for the density of states): 2.9 min on 16 vCPUs (AMD EPYC).", "Together these used 2.9 vCPU-hours."]}}